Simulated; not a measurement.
{"formula": "ZnGa3ON3", "space_group": "P1", "property": "self-trapping of a carrier as a small polaron", "of": {"carrier": "electron"}, "method": {"name": "r²SCAN supercell at one k-point, searched from several distortions in PBEsol, with the carrier's self-interaction avoided by taking its energy from an orbital of the distorted, neutral cell and its forces from a run with a twentieth of it", "program": "VASP 6.6.1, with our DFT code for the permittivities", "known_error": "In 34 cases in oxides and halides, of which only three were free holes, it agreed with measurement on whether a carrier traps itself."}, "notes": ["Only a few of the crystal's bonds and sites were distorted, so a trap elsewhere isn't ruled out.", "The remaining notes are on the crystal's structure and ground state.", "The gap of an oxide of Zn, Cd, In or tetravalent Sn in r²SCAN is often half the real one."], "values": {"trapping_energy_eV": 0.0}, "structure": {"cell": {"a": 6.395, "b": 6.395, "c": 10.393, "alpha": 90.03, "beta": 90.05, "gamma": 119.99}, "sites": [["Zn", "1a", 0, 0, 0], ["Zn", "1a", 0.1609, 0.8238, 0.2469], ["Zn", "1a", 0.4902, 0.496, 0.4992], ["Zn", "1a", 0.6615, 0.8387, 0.7503], ["Ga", "1a", 0.1494, 0.3239, 0.7559], ["Ga", "1a", 0.1569, 0.3376, 0.2557], ["Ga", "1a", 0.1579, 0.8303, 0.7543], ["Ga", "1a", 0.4832, 0.9973, 0.0055], ["Ga", "1a", 0.4829, 0.487, 0.0044], ["Ga", "1a", 0.5011, 0.0031, 0.5057], ["Ga", "1a", 0.6481, 0.828, 0.2561], ["Ga", "1a", 0.6577, 0.3231, 0.7541], ["Ga", "1a", 0.6584, 0.3285, 0.2543], ["Ga", "1a", 0.983, 0.4841, 0.5039], ["Ga", "1a", 0.985, 0.0023, 0.5061], ["Ga", "1a", 0.9913, 0.4963, 0.0042], ["O", "1a", 0.1554, 0.8286, 0.4501], ["O", "1a", 0.4846, 0.4846, 0.7016], ["O", "1a", 0.6442, 0.8216, 0.9498], ["O", "1a", 0.9831, 1.0011, 0.1995], ["N", "1a", 0.1498, 0.326, 0.4403], ["N", "1a", 0.1599, 0.338, 0.9402], ["N", "1a", 0.16, 0.8228, 0.9407], ["N", "1a", 0.4841, 0.9993, 0.69], ["N", "1a", 0.4898, 0.4957, 0.1915], ["N", "1a", 0.4992, 0.0016, 0.1899], ["N", "1a", 0.6564, 0.3294, 0.9406], ["N", "1a", 0.6594, 0.3262, 0.4404], ["N", "1a", 0.6602, 0.8367, 0.441], ["N", "1a", 0.9837, 0.4865, 0.19], ["N", "1a", 0.9896, 0.4962, 0.6905], ["N", "1a", 0.9998, 0.9996, 0.6908]], "relaxed_in": "r²SCAN", "starting_structure": "a calculated one from the Open Quantum Materials Database"}, "ground_state": {"method": "r²SCAN", "program": "our DFT code", "energy_above_hull_meV_per_atom": 32, "magnetic_order": "none"}, "notes_on_the_results": {"notes": ["The supercell has 96 atoms, and its images lie 11.1 Å apart. In that cell, at one mean-value k-point, away from Γ, VASP relaxed four starting distortions with PBEsol, in which none bound the electron, and then the likeliest of them with r²SCAN. In r²SCAN, at that k-point, the undistorted cell's lowest empty orbital is 44% on N, 33% on Ga, 14% on O and 9% on Zn, counting only what lies within spheres about the atoms, which would miss much of it if it is s-like.", "No self-trapped electron was found. From the likeliest starting structure it spread too far to count as localised in both functionals, even when the forces that it exerts on the atoms were artificially increased. So the trapping energy is given as 0. A large polaron, wider than the cell, isn't ruled out.", "A starting distortion around a single atom was calculated for Ga, and for no other element. A lower state may have been missed, since the starting structures covered three of the twelve sites of Ga."]}, "run_times": {"this_property": ["Our DFT code, r²SCAN single point (32 atoms, 32 k-points): 27 s on 4 vCPUs (Intel Xeon 6975P-C).", "Our DFT code, r²SCAN DFPT Γ-point phonons, permittivity and Born charges with their ground state (32 atoms, 60 k-points, 120-point k-mesh for the density and further k-points of its own for the field's response): 13 min on 16 vCPUs (AMD EPYC)."]}}